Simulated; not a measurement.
{"series": "Crystals in P6_3/mcm with 6 Sn, 4+6 Zr and 2 X in the primitive cell: Hall coefficients", "what_changes": "the element X, and at times its site or the structure's type", "about": "These values are gathered from the members' own records, and the series may have further members that aren't given here. A pair of members is compared in the methods that have both. The methods disagree on it if two put it in opposite orders, each by more than any stated margin, and it's otherwise too close to tell if one is within that margin. Signs are counted likewise. A percentage is null where the mean size is within the margin. Agreement between methods doesn't show that they're right.", "quantities": [{"quantity": "the mean weak-field Hall coefficient at 295 K, for equal mean free paths, in 1e-10 m³/C", "methods_and_checks": ["Plane-wave PAW DFT, on perfect crystals at zero pressure, some of which may really be disordered, or stable only at another pressure or temperature. The main method is r²SCAN. Every method takes the main one's 0 K lattice. The transport is semiclassical, and the scattering isn't calculated: all states are assumed to have equal paths. The mean is a third of the Hall tensor's trace, and is negative for electrons. Our Hall coefficients missed their lab check, which was fixed beforehand for equal paths. In 15 nonmagnetic compounds at room temperature, two of them silicides and none an aluminide, the main method's differed from the measured ones by a median 59%, with one sign wrong, and 5 of 14 elements' signs were wrong too. For equal times the compounds' differed by 57%, with no sign wrong. With the phonons' own scattering they differed by 39%, with no sign wrong, in the 14 that gave a value. Most of the measurements are of films or were read off figures, and three doubtful ones were left out. Other studies of three of our worst misses, which we looked for only afterwards, differ from those used by up to tenfold and lie nearer to ours, so these figures may overstate our errors up to twofold."], "members": [{"member": "Zr5Sn3B (P6_3/mcm)", "note": "In HSE06 the program warned of a possible lower state, with a gap or unpaired spins, though true metals can get that warning too. None was searched for. The mean Hall coefficient's sign depends on the scattering: r²SCAN's for equal paths is the opposite of that for equal times, and so may be wrong. In r²SCAN its bands' parts of the mean Hall coefficient for equal paths nearly cancel, so unequal scattering could change even its sign. In r²SCAN its ρλ differs 3.8-fold between directions, so a polycrystal's Hall coefficient can lie far from this mean. In HSE06 and r²SCAN with spin–orbit coupling the Hall tensor's terms change sharply with energy, which our row of energies may not resolve, so at 295 K it may be 10% off or more.", "r²SCAN": -2.43, "PBEsol": -2.34, "LAK": -2.67, "HSE06": -3.14, "r²SCAN with spin–orbit coupling": -2.7}, {"member": "Zr5Sn3C (P6_3/mcm)", "note": "In HSE06 the program warned of a possible lower state, with a gap or unpaired spins, though true metals can get that warning too. None was searched for. In r²SCAN its ρλ differs 2.4-fold between directions, so a polycrystal's Hall coefficient can lie far from this mean.", "r²SCAN": -4.25, "PBEsol": -3.91, "LAK": -4.07, "HSE06": -3.98, "r²SCAN with spin–orbit coupling": -4.14}, {"member": "Zr5Sn3N (P6_3/mcm)", "note": "In HSE06 the program warned of a possible lower state, with a gap or unpaired spins, though true metals can get that warning too. None was searched for.", "r²SCAN": 6.67, "PBEsol": 5.51, "LAK": 6.93, "HSE06": 6.82, "r²SCAN with spin–orbit coupling": 6.6}, {"member": "Zr5AlSn3 (P6_3/mcm)", "note": "In HSE06 the program warned of a possible lower state, with a gap or unpaired spins, though true metals can get that warning too. None was searched for. In r²SCAN its bands' parts of the mean Hall coefficient for equal paths nearly cancel, so unequal scattering could change even its sign. In r²SCAN its ρλ differs 3.1-fold between directions, so a polycrystal's Hall coefficient can lie far from this mean.", "r²SCAN": 0.595, "PBEsol": 2.67, "LAK": -0.215, "HSE06": -1.42, "r²SCAN with spin–orbit coupling": 1.25}, {"member": "Zr5Sn3Si (P6_3/mcm)", "note": "In HSE06 the program warned of a possible lower state, with a gap or unpaired spins, though true metals can get that warning too. None was searched for. In r²SCAN its bands' parts of the mean Hall coefficient for equal paths nearly cancel, so unequal scattering could change even its sign. In r²SCAN its ρλ differs 2.4-fold between directions, so a polycrystal's Hall coefficient can lie far from this mean.", "r²SCAN": -1.34, "PBEsol": -1.02, "LAK": -1.6, "HSE06": -1.59, "r²SCAN with spin–orbit coupling": -1.31}, {"member": "Zr5Sn3P (P6_3/mcm)", "note": "In HSE06 the program warned of a possible lower state, with a gap or unpaired spins, though true metals can get that warning too. None was searched for. For a field along at least one axis, the Hall coefficient's sign depends on the scattering.", "r²SCAN": 6.29, "PBEsol": 6.41, "LAK": 5.58, "HSE06": 6.05, "r²SCAN with spin–orbit coupling": 6.05}, {"member": "Zr5Sn3S (P6_3/mcm)", "note": "The mean Hall coefficient's sign depends on the scattering: r²SCAN's for equal paths is the opposite of that for equal times, and so may be wrong. In r²SCAN its bands' parts of the mean Hall coefficient for equal paths nearly cancel, so unequal scattering could change even its sign. In r²SCAN its ρλ differs 2.3-fold between directions, so a polycrystal's Hall coefficient can lie far from this mean.", "r²SCAN": -0.121, "PBEsol": -0.23, "LAK": -0.248, "HSE06": 0.089, "r²SCAN with spin–orbit coupling": 1.47}, {"member": "Zr5CuSn3 (P6_3/mcm)", "note": "In HSE06 the program warned of a possible lower state, with a gap or unpaired spins, though true metals can get that warning too. None was searched for. For a field along at least one axis, the Hall coefficient's sign depends on the scattering. At 0 K, finer settings move r²SCAN's Hall tensor for equal paths and times by over 5% of its largest component. In r²SCAN its ρλ differs 3.2-fold between directions, so a polycrystal's Hall coefficient can lie far from this mean. In r²SCAN with spin–orbit coupling the Hall tensor's terms change sharply with energy, which our row of energies may not resolve, so at 295 K it may be 10% off or more. ", "r²SCAN": 1.56, "PBEsol": 1.13, "LAK": 1.99, "HSE06": 3.12, "r²SCAN with spin–orbit coupling": 2.16}, {"member": "Zr5ZnSn3 (P6_3/mcm)", "note": "In HSE06 the program warned of a possible lower state, with a gap or unpaired spins, though true metals can get that warning too. None was searched for. In r²SCAN its ρλ differs 3.6-fold between directions, so a polycrystal's Hall coefficient can lie far from this mean.", "r²SCAN": 2.6, "PBEsol": 2.21, "LAK": 2.2, "HSE06": 1.64, "r²SCAN with spin–orbit coupling": 2.4}, {"member": "Zr5GaSn3 (P6_3/mcm)", "note": "In HSE06 the program warned of a possible lower state, with a gap or unpaired spins, though true metals can get that warning too. None was searched for. The mean Hall coefficient's sign depends on the scattering: r²SCAN's for equal paths is the opposite of that for equal times, and so may be wrong. At 0 K, finer settings move r²SCAN's Hall tensor for equal paths by over 5% of its largest component. In r²SCAN its bands' parts of the mean Hall coefficient for equal paths nearly cancel, so unequal scattering could change even its sign. In r²SCAN its ρλ differs 2.8-fold between directions, so a polycrystal's Hall coefficient can lie far from this mean.", "r²SCAN": -0.424, "PBEsol": 0.922, "LAK": -1.18, "HSE06": -2.41, "r²SCAN with spin–orbit coupling": -0.169}, {"member": "Zr5Sn3Se (P6_3/mcm)", "note": "The mean Hall coefficient's sign depends on the scattering: r²SCAN's for equal paths is the opposite of that for equal times, and so may be wrong. In r²SCAN its bands' parts of the mean Hall coefficient for equal paths nearly cancel, so unequal scattering could change even its sign. In r²SCAN its ρλ differs 2.1-fold between directions, so a polycrystal's Hall coefficient can lie far from this mean.", "r²SCAN": -1.52, "PBEsol": 0.104, "LAK": -1.4, "HSE06": -1.28, "r²SCAN with spin–orbit coupling": 1.98}], "agreement": {"margin": 0.05, "all methods": {"on_each_member's_sign": {"agree": 7, "disagree": 4}, "on_each_pair's_order": {"agree": 44, "disagree": 11}}, "PBEsol against r²SCAN": {"on_each_member's_sign": {"agree": 9, "disagree": 2}, "on_each_pair's_order": {"agree": 49, "disagree": 6}, "mean_difference": 0.348, "mean_absolute_difference_as_percent_of_the_mean_size": 28.8, "mean_absolute_difference_in_changes_between_members_as_percent_of_their_mean_size": 28.3}, "LAK against r²SCAN": {"on_each_member's_sign": {"agree": 10, "disagree": 1}, "on_each_pair's_order": {"agree": 53, "disagree": 1, "too_close_to_tell": 1}, "mean_difference": -0.21, "mean_absolute_difference_as_percent_of_the_mean_size": 15.4, "mean_absolute_difference_in_changes_between_members_as_percent_of_their_mean_size": 13.0}, "HSE06 against r²SCAN": {"on_each_member's_sign": {"agree": 9, "disagree": 2}, "on_each_pair's_order": {"agree": 49, "disagree": 6}, "mean_difference": -0.339, "mean_absolute_difference_as_percent_of_the_mean_size": 30.9, "mean_absolute_difference_in_changes_between_members_as_percent_of_their_mean_size": 30.1}, "r²SCAN with spin–orbit coupling against r²SCAN": {"on_each_member's_sign": {"agree": 9, "disagree": 2}, "on_each_pair's_order": {"agree": 50, "disagree": 5}, "mean_difference": 0.542, "mean_absolute_difference_as_percent_of_the_mean_size": 27.1, "mean_absolute_difference_in_changes_between_members_as_percent_of_their_mean_size": 27.9}}}, {"quantity": "the mean weak-field Hall coefficient at 295 K, for equal relaxation times, in 1e-10 m³/C", "methods_and_checks": ["Plane-wave PAW DFT, on perfect crystals at zero pressure, some of which may really be disordered, or stable only at another pressure or temperature. The main method is r²SCAN. Every method takes the main one's 0 K lattice. The transport is semiclassical, and the scattering isn't calculated: all states are assumed to have equal times. The mean is a third of the Hall tensor's trace, and is negative for electrons. Our Hall coefficients missed their lab check, which was fixed beforehand for equal paths. In 15 nonmagnetic compounds at room temperature, two of them silicides and none an aluminide, the main method's differed from the measured ones by a median 59%, with one sign wrong, and 5 of 14 elements' signs were wrong too. For equal times the compounds' differed by 57%, with no sign wrong. With the phonons' own scattering they differed by 39%, with no sign wrong, in the 14 that gave a value. Most of the measurements are of films or were read off figures, and three doubtful ones were left out. Other studies of three of our worst misses, which we looked for only afterwards, differ from those used by up to tenfold and lie nearer to ours, so these figures may overstate our errors up to twofold."], "members": [{"member": "Zr5Sn3B (P6_3/mcm)", "note": "In HSE06 the program warned of a possible lower state, with a gap or unpaired spins, though true metals can get that warning too. None was searched for. The mean Hall coefficient's sign depends on the scattering: r²SCAN's for equal paths is the opposite of that for equal times, and so may be wrong. In r²SCAN its bands' parts of the mean Hall coefficient for equal paths nearly cancel, so unequal scattering could change even its sign. In r²SCAN its ρλ differs 3.8-fold between directions, so a polycrystal's Hall coefficient can lie far from this mean. In HSE06 and r²SCAN with spin–orbit coupling the Hall tensor's terms change sharply with energy, which our row of energies may not resolve, so at 295 K it may be 10% off or more.", "r²SCAN": 1.15, "PBEsol": 1.2, "LAK": 0.761, "HSE06": 0.399, "r²SCAN with spin–orbit coupling": 0.399}, {"member": "Zr5Sn3C (P6_3/mcm)", "note": "In HSE06 the program warned of a possible lower state, with a gap or unpaired spins, though true metals can get that warning too. None was searched for. In r²SCAN its ρλ differs 2.4-fold between directions, so a polycrystal's Hall coefficient can lie far from this mean.", "r²SCAN": -6.99, "PBEsol": -5.95, "LAK": -6.96, "HSE06": -7.24, "r²SCAN with spin–orbit coupling": -6.83}, {"member": "Zr5Sn3N (P6_3/mcm)", "note": "In HSE06 the program warned of a possible lower state, with a gap or unpaired spins, though true metals can get that warning too. None was searched for.", "r²SCAN": 3.34, "PBEsol": 1.05, "LAK": 3.93, "HSE06": 3.28, "r²SCAN with spin–orbit coupling": 2.75}, {"member": "Zr5AlSn3 (P6_3/mcm)", "note": "In HSE06 the program warned of a possible lower state, with a gap or unpaired spins, though true metals can get that warning too. None was searched for. In r²SCAN its bands' parts of the mean Hall coefficient for equal paths nearly cancel, so unequal scattering could change even its sign. In r²SCAN its ρλ differs 3.1-fold between directions, so a polycrystal's Hall coefficient can lie far from this mean.", "r²SCAN": 1.99, "PBEsol": 3.29, "LAK": 1.77, "HSE06": 0.548, "r²SCAN with spin–orbit coupling": 3.17}, {"member": "Zr5Sn3Si (P6_3/mcm)", "note": "In HSE06 the program warned of a possible lower state, with a gap or unpaired spins, though true metals can get that warning too. None was searched for. In r²SCAN its bands' parts of the mean Hall coefficient for equal paths nearly cancel, so unequal scattering could change even its sign. In r²SCAN its ρλ differs 2.4-fold between directions, so a polycrystal's Hall coefficient can lie far from this mean.", "r²SCAN": -2.45, "PBEsol": -2.03, "LAK": -2.82, "HSE06": -3.13, "r²SCAN with spin–orbit coupling": -2.06}, {"member": "Zr5Sn3P (P6_3/mcm)", "note": "In HSE06 the program warned of a possible lower state, with a gap or unpaired spins, though true metals can get that warning too. None was searched for. For a field along at least one axis, the Hall coefficient's sign depends on the scattering.", "r²SCAN": 3.35, "PBEsol": 3.35, "LAK": 3.06, "HSE06": 2.76, "r²SCAN with spin–orbit coupling": 2.66}, {"member": "Zr5Sn3S (P6_3/mcm)", "note": "The mean Hall coefficient's sign depends on the scattering: r²SCAN's for equal paths is the opposite of that for equal times, and so may be wrong. In r²SCAN its bands' parts of the mean Hall coefficient for equal paths nearly cancel, so unequal scattering could change even its sign. In r²SCAN its ρλ differs 2.3-fold between directions, so a polycrystal's Hall coefficient can lie far from this mean.", "r²SCAN": 4.22, "PBEsol": 3.36, "LAK": 4.68, "HSE06": 5.41, "r²SCAN with spin–orbit coupling": 5.83}, {"member": "Zr5CuSn3 (P6_3/mcm)", "note": "In HSE06 the program warned of a possible lower state, with a gap or unpaired spins, though true metals can get that warning too. None was searched for. For a field along at least one axis, the Hall coefficient's sign depends on the scattering. At 0 K, finer settings move r²SCAN's Hall tensor for equal paths and times by over 5% of its largest component. In r²SCAN its ρλ differs 3.2-fold between directions, so a polycrystal's Hall coefficient can lie far from this mean. In r²SCAN with spin–orbit coupling the Hall tensor's terms change sharply with energy, which our row of energies may not resolve, so at 295 K it may be 10% off or more. ", "r²SCAN": 0.133, "PBEsol": 0.063, "LAK": 0.076, "HSE06": 1.7, "r²SCAN with spin–orbit coupling": 0.293}, {"member": "Zr5ZnSn3 (P6_3/mcm)", "note": "In HSE06 the program warned of a possible lower state, with a gap or unpaired spins, though true metals can get that warning too. None was searched for. In r²SCAN its ρλ differs 3.6-fold between directions, so a polycrystal's Hall coefficient can lie far from this mean.", "r²SCAN": 2.08, "PBEsol": 2.55, "LAK": 2.14, "HSE06": 1.72, "r²SCAN with spin–orbit coupling": 2.13}, {"member": "Zr5GaSn3 (P6_3/mcm)", "note": "In HSE06 the program warned of a possible lower state, with a gap or unpaired spins, though true metals can get that warning too. None was searched for. The mean Hall coefficient's sign depends on the scattering: r²SCAN's for equal paths is the opposite of that for equal times, and so may be wrong. At 0 K, finer settings move r²SCAN's Hall tensor for equal paths by over 5% of its largest component. In r²SCAN its bands' parts of the mean Hall coefficient for equal paths nearly cancel, so unequal scattering could change even its sign. In r²SCAN its ρλ differs 2.8-fold between directions, so a polycrystal's Hall coefficient can lie far from this mean.", "r²SCAN": 1.41, "PBEsol": 2.58, "LAK": 0.956, "HSE06": -0.321, "r²SCAN with spin–orbit coupling": 1.99}, {"member": "Zr5Sn3Se (P6_3/mcm)", "note": "The mean Hall coefficient's sign depends on the scattering: r²SCAN's for equal paths is the opposite of that for equal times, and so may be wrong. In r²SCAN its bands' parts of the mean Hall coefficient for equal paths nearly cancel, so unequal scattering could change even its sign. In r²SCAN its ρλ differs 2.1-fold between directions, so a polycrystal's Hall coefficient can lie far from this mean.", "r²SCAN": 5.79, "PBEsol": 5.43, "LAK": 6.52, "HSE06": 6.51, "r²SCAN with spin–orbit coupling": 7.77}], "agreement": {"margin": 0.05, "all methods": {"on_each_member's_sign": {"agree": 10, "disagree": 1}, "on_each_pair's_order": {"agree": 41, "disagree": 11, "too_close_to_tell": 3}}, "PBEsol against r²SCAN": {"on_each_member's_sign": {"agree": 11, "disagree": 0}, "on_each_pair's_order": {"agree": 47, "disagree": 5, "too_close_to_tell": 3}, "mean_difference": 0.0791, "mean_absolute_difference_as_percent_of_the_mean_size": 24.4, "mean_absolute_difference_in_changes_between_members_as_percent_of_their_mean_size": 30.2}, "LAK against r²SCAN": {"on_each_member's_sign": {"agree": 11, "disagree": 0}, "on_each_pair's_order": {"agree": 54, "disagree": 0, "too_close_to_tell": 1}, "mean_difference": 0.00818, "mean_absolute_difference_as_percent_of_the_mean_size": 11.1, "mean_absolute_difference_in_changes_between_members_as_percent_of_their_mean_size": 12.6}, "HSE06 against r²SCAN": {"on_each_member's_sign": {"agree": 10, "disagree": 1}, "on_each_pair's_order": {"agree": 49, "disagree": 4, "too_close_to_tell": 2}, "mean_difference": -0.217, "mean_absolute_difference_as_percent_of_the_mean_size": 28.4, "mean_absolute_difference_in_changes_between_members_as_percent_of_their_mean_size": 31.4}, "r²SCAN with spin–orbit coupling against r²SCAN": {"on_each_member's_sign": {"agree": 11, "disagree": 0}, "on_each_pair's_order": {"agree": 51, "disagree": 3, "too_close_to_tell": 1}, "mean_difference": 0.371, "mean_absolute_difference_as_percent_of_the_mean_size": 24.7, "mean_absolute_difference_in_changes_between_members_as_percent_of_their_mean_size": 28.0}}}, {"quantity": "the transverse magnetoresistance at 295 K, in 10 T and for a path of 10 nm, in %", "methods_and_checks": ["Plane-wave PAW DFT, on perfect crystals at zero pressure, some of which may really be disordered, or stable only at another pressure or temperature. The main method is r²SCAN. Every method takes the main one's 0 K lattice. The transport is semiclassical, and the scattering isn't calculated: all states are assumed to have equal paths. It's a mean over three axes at right angles, and has no lab check."], "members": [{"member": "Zr5Sn3B (P6_3/mcm)", "note": "In HSE06 the program warned of a possible lower state, with a gap or unpaired spins, though true metals can get that warning too. None was searched for.", "r²SCAN": 3.9, "PBEsol": 3.6, "LAK": 4.0, "HSE06": 4.1, "r²SCAN with spin–orbit coupling": 3.7}, {"member": "Zr5Sn3C (P6_3/mcm)", "note": "In HSE06 the program warned of a possible lower state, with a gap or unpaired spins, though true metals can get that warning too. None was searched for.", "r²SCAN": 2.6, "PBEsol": 2.9, "LAK": 2.6, "HSE06": 2.5, "r²SCAN with spin–orbit coupling": 2.5}, {"member": "Zr5Sn3N (P6_3/mcm)", "note": "In HSE06 the program warned of a possible lower state, with a gap or unpaired spins, though true metals can get that warning too. None was searched for.", "r²SCAN": 4.6, "PBEsol": 4.8, "LAK": 4.3, "HSE06": 4.2, "r²SCAN with spin–orbit coupling": 4.3}, {"member": "Zr5AlSn3 (P6_3/mcm)", "note": "In HSE06 the program warned of a possible lower state, with a gap or unpaired spins, though true metals can get that warning too. None was searched for.", "r²SCAN": 4.5, "PBEsol": 4.8, "LAK": 4.5, "HSE06": 4.3, "r²SCAN with spin–orbit coupling": 4.7}, {"member": "Zr5Sn3Si (P6_3/mcm)", "note": "In HSE06 the program warned of a possible lower state, with a gap or unpaired spins, though true metals can get that warning too. None was searched for.", "r²SCAN": 4.0, "PBEsol": 4.0, "LAK": 4.0, "HSE06": 4.0, "r²SCAN with spin–orbit coupling": 3.8}, {"member": "Zr5Sn3P (P6_3/mcm)", "note": "In HSE06 the program warned of a possible lower state, with a gap or unpaired spins, though true metals can get that warning too. None was searched for.", "r²SCAN": 4.8, "PBEsol": 4.8, "LAK": 4.6, "HSE06": 4.7, "r²SCAN with spin–orbit coupling": 4.3}, {"member": "Zr5Sn3S (P6_3/mcm)", "r²SCAN": 2.8, "PBEsol": 2.6, "LAK": 2.9, "HSE06": 2.9, "r²SCAN with spin–orbit coupling": 2.1}, {"member": "Zr5CuSn3 (P6_3/mcm)", "note": "In HSE06 the program warned of a possible lower state, with a gap or unpaired spins, though true metals can get that warning too. None was searched for.", "r²SCAN": 3.7, "PBEsol": 3.6, "LAK": 3.8, "HSE06": 3.9, "r²SCAN with spin–orbit coupling": 3.5}, {"member": "Zr5ZnSn3 (P6_3/mcm)", "note": "In HSE06 the program warned of a possible lower state, with a gap or unpaired spins, though true metals can get that warning too. None was searched for.", "r²SCAN": 3.3, "PBEsol": 3.1, "LAK": 3.2, "HSE06": 3.2, "r²SCAN with spin–orbit coupling": 3.1}, {"member": "Zr5GaSn3 (P6_3/mcm)", "note": "In HSE06 the program warned of a possible lower state, with a gap or unpaired spins, though true metals can get that warning too. None was searched for.", "r²SCAN": 4.3, "PBEsol": 4.5, "LAK": 4.3, "HSE06": 4.1, "r²SCAN with spin–orbit coupling": 4.7}, {"member": "Zr5Sn3Se (P6_3/mcm)", "r²SCAN": 2.7, "PBEsol": 2.6, "LAK": 2.8, "HSE06": 2.8, "r²SCAN with spin–orbit coupling": 2.4}], "agreement": {"margin": 0.01, "all methods": {"on_each_member's_sign": {"agree": 11, "disagree": 0}, "on_each_pair's_order": {"agree": 43, "disagree": 8, "too_close_to_tell": 4}}, "PBEsol against r²SCAN": {"on_each_member's_sign": {"agree": 11, "disagree": 0}, "on_each_pair's_order": {"agree": 48, "disagree": 2, "too_close_to_tell": 5}, "mean_difference": 0.00909, "mean_absolute_difference_as_percent_of_the_mean_size": 4.6, "mean_absolute_difference_in_changes_between_members_as_percent_of_their_mean_size": 26.5}, "LAK against r²SCAN": {"on_each_member's_sign": {"agree": 11, "disagree": 0}, "on_each_pair's_order": {"agree": 52, "disagree": 1, "too_close_to_tell": 2}, "mean_difference": -0.0182, "mean_absolute_difference_as_percent_of_the_mean_size": 2.4, "mean_absolute_difference_in_changes_between_members_as_percent_of_their_mean_size": 15.4}, "HSE06 against r²SCAN": {"on_each_member's_sign": {"agree": 11, "disagree": 0}, "on_each_pair's_order": {"agree": 52, "disagree": 2, "too_close_to_tell": 1}, "mean_difference": -0.0455, "mean_absolute_difference_as_percent_of_the_mean_size": 4.1, "mean_absolute_difference_in_changes_between_members_as_percent_of_their_mean_size": 23.1}, "r²SCAN with spin–orbit coupling against r²SCAN": {"on_each_member's_sign": {"agree": 11, "disagree": 0}, "on_each_pair's_order": {"agree": 46, "disagree": 7, "too_close_to_tell": 2}, "mean_difference": -0.191, "mean_absolute_difference_as_percent_of_the_mean_size": 8.0, "mean_absolute_difference_in_changes_between_members_as_percent_of_their_mean_size": 35.0}}}]}